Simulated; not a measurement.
{"formula": "CaMg2As2", "space_group": "P-3m1", "property": "core-level binding energy in X-ray photoemission", "of": {"line": "Mg 2p3/2"}, "method": {"name": "HSE06 without the valence electrons' spin–orbit coupling, with a core electron taken out of one atom in a supercell of 45 atoms, and the valence electrons relaxed (ΔSCF)", "program": "dft", "known_error": "In our tests without moments, this calculation in HSE06 missed 25 measured lines of B to Ti by 0.45 eV on average, mostly on the low side."}, "notes": ["The hole leaves the supercell charged. The DFT code adds 0.26 eV for its periodic images, with the electrons' permittivity of 7.6 to 7.9 that it gives in r²SCAN.", "Counted from the valence band's top, an energy tells as much of that top as of the atom's charge, and a spectrum that is counted from the Fermi level would lie higher.", "The energies are the calculation's own, with no measured line to set their scale. In the supercell, the DFT code's search for a lower state of the electrons was off. Satellites, vibrations and surfaces are left out.", "The remaining notes are on the crystal's structure and ground state.", "The gap in r²SCAN is typically 20 to 30% too narrow, by our tests."], "structure": {"cell": {"a": 4.347, "c": 7.116}, "sites": [["Ca", "1a", 0, 0, 0], ["Mg", "2d", "1/3", "2/3", 0.3662], ["As", "2d", "1/3", "2/3", 0.7493]], "relaxed_in": "r²SCAN", "starting_structure": "a measured one from the Crystallography Open Database"}, "values": {"binding_energy_from_the_valence_band_top_eV": 49.57, "counted_from": "the valence band's top"}, "ground_state": {"method": "r²SCAN", "program": "dft", "energy_above_hull_meV_per_atom": 0, "magnetic_order": "none"}, "notes_on_the_results": {"notes": ["The same calculation in plain r²SCAN gives 51.12 eV. Part of that difference is the core's own, and alike in all of the element's crystals."]}, "run_times": {"this_property": ["HSE06 single point (5 atoms, 81 k-points): 9 s on 16 vCPUs (AMD EPYC).", "r²SCAN DFPT permittivity and Born charges with their ground state (5 atoms, 196 k-points, 256-point k-mesh for the field's response in a reduced basis): 63 s on 4 vCPUs (AMD EPYC).", "pydefect, image-charge correction: 2 s on 4 vCPUs (AMD EPYC).", "HSE06 ΔSCF core-level binding energy from a ground state and a spin-polarised core-hole run (45 atoms, 9 k-points): 12 min on 32 vCPUs (Intel Xeon).", "r²SCAN single point (5 atoms, 81 k-points): 1 s on 4 vCPUs (AMD EPYC).", "r²SCAN ΔSCF core-level binding energy from a ground state and a spin-polarised core-hole run (45 atoms, 9 k-points): 34 s on 16 vCPUs (AMD EPYC).", "Together these used 6.9 vCPU-hours."]}}